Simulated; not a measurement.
{"formula": "C15H13NO2", "space_group": "P-1", "property": "electric field gradients and quadrupole couplings", "method": {"name": "r²SCAN+rVV10", "program": "dft", "known_error": "In our tests on 74 crystals, 83 quadrupole couplings of various elements lay typically 10% from the measured ones, and within 25% four times in five, though small ones can be far off."}, "notes": ["The gradients are for atoms at rest. Vzz is the tensor's principal value of largest size. A coupling is the size of eQVzz/h, for the isotope's tabulated quadrupole moment Q (Stone, IAEA, INDC(NDS)-0833, 2021). A site's number counts its element's sites in the structure's order.", "Our tests had no ²H, and no ¹⁴N in a molecule. Where water or a CH₃, NH₃ or NH₄ group turns, a measured coupling is an average, and can be far smaller."], "caution": "The crystal's structure or ground state is in some doubt; see the notes after the results.", "structure": {"cell": {"a": 6.922, "b": 7.393, "c": 12.025, "alpha": 98.32, "beta": 99.36, "gamma": 110.57}, "sites": [["C", "2i", 0.0086, 0.1884, 0.2042], ["C", "2i", 0.0008, 0.9812, 0.7561], ["C", "2i", 0.076, 0.0274, 0.36], ["C", "2i", 0.0914, 0.3679, 0.2829], ["C", "2i", 0.1613, 0.2075, 0.437], ["C", "2i", 0.1694, 0.3823, 0.4008], ["C", "2i", 0.2543, 0.5742, 0.4791], ["C", "2i", 0.316, 0.6494, 0.0691], ["C", "2i", 0.3288, 0.6093, 0.5943], ["C", "2i", 0.4091, 0.8407, 0.157], ["C", "2i", 0.4162, 0.7986, 0.6753], ["C", "2i", 0.4148, 0.0178, 0.1272], ["C", "2i", 0.4247, 0.9772, 0.6449], ["C", "2i", 0.4913, 0.8473, 0.2727], ["C", "2i", 0.4979, 0.8055, 0.7911], ["H", "2i", 0.0481, 0.822, 0.8867], ["H", "2i", 0.0931, 0.5004, 0.2538], ["H", "2i", 0.0678, 0.8924, 0.3873], ["H", "2i", 0.1544, 0.5625, 0.0746], ["H", "2i", 0.2238, 0.2136, 0.5267], ["H", "2i", 0.2553, 0.6968, 0.4388], ["H", "2i", 0.3076, 0.673, -0.0187], ["H", "2i", 0.3249, 0.4852, 0.634], ["H", "2i", 0.3498, 0.0177, 0.0388], ["H", "2i", 0.3626, 0.9778, 0.5562], ["H", "2i", 0.4075, 0.5572, 0.0819], ["H", "2i", 0.4925, 0.6691, 0.8166], ["H", "2i", 0.4898, 0.7112, 0.2973], ["O", "2i", 0.1238, 0.3217, 0.796], ["O", "2i", 0.1421, 0.1767, 0.9396], ["N", "2i", 0.0942, 0.1715, 0.8358]], "relaxed_in": "r²SCAN+rVV10", "starting_structure": "a measured one from the Crystallography Open Database"}, "values": {"sites": {"C1": {"Vzz_1e21_V_per_m2": 3.4, "asymmetry": 0.24}, "C2": {"Vzz_1e21_V_per_m2": -2.84, "asymmetry": 0.79}, "C3": {"Vzz_1e21_V_per_m2": 3.12, "asymmetry": 0.24}, "C4": {"Vzz_1e21_V_per_m2": 2.84, "asymmetry": 0.1}, "C5": {"Vzz_1e21_V_per_m2": 2.55, "asymmetry": 0.11}, "C6": {"Vzz_1e21_V_per_m2": 3.42, "asymmetry": 0.15}, "C7": {"Vzz_1e21_V_per_m2": 2.24, "asymmetry": 0.59}, "C8": {"Vzz_1e21_V_per_m2": 0.69, "asymmetry": 0.53}, "C9": {"Vzz_1e21_V_per_m2": 3.2, "asymmetry": 0.37}, "C10": {"Vzz_1e21_V_per_m2": 3.27, "asymmetry": 0.2}, "C11": {"Vzz_1e21_V_per_m2": 2.56, "asymmetry": 0.32}, "C12": {"Vzz_1e21_V_per_m2": 2.89, "asymmetry": 0.09}, "C13": {"Vzz_1e21_V_per_m2": 2.75, "asymmetry": 0.21}, "C14": {"Vzz_1e21_V_per_m2": 2.58, "asymmetry": 0.27}, "C15": {"Vzz_1e21_V_per_m2": 3.08, "asymmetry": 0.22}, "H1": {"Vzz_1e21_V_per_m2": 2.87, "asymmetry": 0.04, "isotope": "2H", "quadrupole_coupling_size_MHz": 0.198, "highest_NQR_line_MHz": 0.151}, "H2": {"Vzz_1e21_V_per_m2": 2.82, "asymmetry": 0.08, "isotope": "2H", "quadrupole_coupling_size_MHz": 0.195, "highest_NQR_line_MHz": 0.15}, "H3": {"Vzz_1e21_V_per_m2": 2.9, "asymmetry": 0.04, "isotope": "2H", "quadrupole_coupling_size_MHz": 0.201, "highest_NQR_line_MHz": 0.152}, "H4": {"Vzz_1e21_V_per_m2": 2.77, "asymmetry": 0.02, "isotope": "2H", "quadrupole_coupling_size_MHz": 0.192, "highest_NQR_line_MHz": 0.145}, "H5": {"Vzz_1e21_V_per_m2": 2.9, "asymmetry": 0.07, "isotope": "2H", "quadrupole_coupling_size_MHz": 0.2, "highest_NQR_line_MHz": 0.154}, "H6": {"Vzz_1e21_V_per_m2": 2.84, "asymmetry": 0.08, "isotope": "2H", "quadrupole_coupling_size_MHz": 0.196, "highest_NQR_line_MHz": 0.151}, "H7": {"Vzz_1e21_V_per_m2": 2.81, "asymmetry": 0.03, "isotope": "2H", "quadrupole_coupling_size_MHz": 0.194, "highest_NQR_line_MHz": 0.147}, "H8": {"Vzz_1e21_V_per_m2": 2.82, "asymmetry": 0.08, "isotope": "2H", "quadrupole_coupling_size_MHz": 0.195, "highest_NQR_line_MHz": 0.15}, "H9": {"Vzz_1e21_V_per_m2": 2.84, "asymmetry": 0.07, "isotope": "2H", "quadrupole_coupling_size_MHz": 0.196, "highest_NQR_line_MHz": 0.151}, "H10": {"Vzz_1e21_V_per_m2": 2.9, "asymmetry": 0.07, "isotope": "2H", "quadrupole_coupling_size_MHz": 0.2, "highest_NQR_line_MHz": 0.154}, "H11": {"Vzz_1e21_V_per_m2": 2.81, "asymmetry": 0.03, "isotope": "2H", "quadrupole_coupling_size_MHz": 0.194, "highest_NQR_line_MHz": 0.147}, "H12": {"Vzz_1e21_V_per_m2": 2.86, "asymmetry": 0.07, "isotope": "2H", "quadrupole_coupling_size_MHz": 0.198, "highest_NQR_line_MHz": 0.152}, "H13": {"Vzz_1e21_V_per_m2": 2.87, "asymmetry": 0.07, "isotope": "2H", "quadrupole_coupling_size_MHz": 0.198, "highest_NQR_line_MHz": 0.152}, "O1": {"Vzz_1e21_V_per_m2": -21.8, "asymmetry": 0.75, "isotope": "17O", "quadrupole_coupling_size_MHz": 13.5, "highest_NQR_line_MHz": 3.71}, "O2": {"Vzz_1e21_V_per_m2": -22.3, "asymmetry": 0.68, "isotope": "17O", "quadrupole_coupling_size_MHz": 13.8, "highest_NQR_line_MHz": 3.85}, "N": {"Vzz_1e21_V_per_m2": -2.39, "asymmetry": 0.2, "Vzz_axis": "at 60° to its shortest bond (to O)", "isotope": "14N", "quadrupole_coupling_size_MHz": 1.18, "highest_NQR_line_MHz": 0.944}}}, "ground_state": {"method": "r²SCAN+rVV10", "program": "dft", "energy_above_hull_meV_per_atom": 277, "magnetic_order": "none"}, "notes_on_the_results": {"notes": ["By Löwdin's projections, N's p orbital along the axis of Vzz holds 1.13 electrons, and the two across it 1.06 each on average. These counts move charge from anions to cations, so they compare only between sites with like neighbours, and to about 0.03 electron. In our tests an imbalance of under 0.2 electron followed the gradient poorly.", "The remaining notes are on the crystal's structure and ground state.", "Its volume ends 8% smaller than in the measured structure from which it began. The calculation leaves out thermal and zero-point expansion.", "In our tests on crystals of molecules, so narrow a gap in r²SCAN+rVV10 was typically 25 to 40% narrower than HSE06's, which may itself be too narrow."]}, "run_times": {"this_property": ["r²SCAN+rVV10 single point with electric field gradients (62 atoms, 90 k-points): 39 s on 16 vCPUs (Intel Xeon).", "r²SCAN+rVV10 single point (62 atoms, 90 k-points): 63 s on 16 vCPUs (Intel Xeon).", "Together these used 27 vCPU-minutes."]}}